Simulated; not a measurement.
{"formula": "HgZnTe2", "space_group": "Pmn2_1", "property": "Seebeck coefficient against doping and temperature", "of": {"carriers": "holes"}, "method": {"name": "Boltzmann equation at a constant relaxation time, on r²SCAN's bands with spin–orbit coupling and without rVV10", "program": "The DFT code and BoltzTraP2 26.3.1", "known_error": "In our tests on 18 doped crystals with gaps under 1 eV in r²SCAN, it missed 76 measured coefficients by 24 μV/K in the median, and nine in ten by under 100. Our checks add no k-points between the lines that a note describes, so a value can occasionally be off by several times what they show, above all where many bands cross near an edge, as in a supercell."}, "notes": ["The undoped values hang on the gap, and the coefficient above all on the assumption that electrons and holes have the same relaxation time. At 300 K they hold only for a perfect crystal, since a real one's defects can outnumber so few carriers.", "Each mass is that of one parabolic band with as many holes and the same conductivity or Seebeck coefficient. Those are of the holes alone, and count the undoped crystal's own among them.", "The values without an axis are for grains of all orientations side by side.", "While one sign of carrier conducts, the coefficient depends on how the relaxation time changes with energy, and not on its length. The second set of values has scattering in proportion to the density of states, which in doped crystals missed measurements by more, nearly always falling short, and sometimes had the wrong sign.", "Doping only moves the Fermi level in the static crystal's bands, which is crude at 10²¹ per cm³. Phonon drag and polarons are left out, and whether the crystal can be so doped or so heated isn't calculated.", "The remaining notes are on the crystal's structure and ground state.", "The ground state's two gaps alone don't show whether spin–orbit coupling has inverted the bands.", "With spin–orbit coupling a gap in r²SCAN+rVV10 is usually too narrow, unless the bands are inverted, so it needn't be nearer the real one than the gap without."], "caution": "Some of these results are doubtful; see the notes after them.", "structure": {"cell": {"a": 4.439, "b": 8.916, "c": 6.302}, "sites": [["Hg", "2a", 0, 0.1388, 0], ["Zn", "2a", 0, 0.6185, -0.0003], ["Te", "2a", 0, 0.3907, 0.2679], ["Te", "2a", 0, 0.8652, 0.2264]], "relaxed_in": "r²SCAN+rVV10", "starting_structure": "a calculated one from the Alexandria database"}, "values": {"net_doping_per_cm3": [1e+18, 1e+19, 1e+20, 1e+21], "seebeck_coefficient_microvolt_per_K": {"300 K": [390, 217, 96, 22], "600 K": [266, 330, 166, 46], "900 K": [-85, 305, 213, 71]}, "seebeck_coefficient_with_scattering_by_density_of_states_microvolt_per_K": {"300 K": [null, null, 47, 7], "600 K": [-318, null, 92, 16], "900 K": [-187, -222, 98, 27]}, "seebeck_coefficient_by_axis_microvolt_per_K": {"a": {"300 K": [368, 197, 93, 17], "600 K": [324, 320, 164, 39], "900 K": [-26, 325, 211, 63]}, "b": {"300 K": [421, 249, 102, 28], "600 K": [null, 344, 168, 55], "900 K": [-152, 261, 216, 81]}, "c": {"300 K": [423, 239, 96, 24], "600 K": [265, 338, 166, 50], "900 K": [-88, 307, 215, 75]}}, "conductivity_over_relaxation_time_1e18_per_ohm_m_s": {"300 K": [0.075, 0.67, 5.5, 40], "600 K": [0.082, 0.57, 5.2, 39], "900 K": [0.42, 0.59, 4.9, 38]}, "conductivity_over_relaxation_time_by_axis_1e18_per_ohm_m_s": {"a": {"300 K": [0.13, 1.1, 7.6, 56], "600 K": [0.12, 0.86, 7.4, 54], "900 K": [0.47, 0.83, 7.0, 51]}, "b": {"300 K": [0.035, 0.34, 3.6, 26], "600 K": [0.059, 0.34, 3.4, 26], "900 K": [0.4, 0.4, 3.2, 26]}, "c": {"300 K": [0.056, 0.55, 5.1, 37], "600 K": [0.074, 0.51, 4.8, 37], "900 K": [0.39, 0.54, 4.5, 36]}}, "undoped_seebeck_coefficient_microvolt_per_K": {"300 K": -416, "600 K": -212, "900 K": -144}, "undoped_seebeck_coefficient_with_scattering_by_density_of_states_microvolt_per_K": {"300 K": -518, "600 K": -248, "900 K": -164}, "undoped_seebeck_coefficient_by_axis_microvolt_per_K": {"a": {"300 K": null, "600 K": -166, "900 K": -103}, "b": {"300 K": null, "600 K": null, "900 K": -186}, "c": {"300 K": null, "600 K": -217, "900 K": -146}}, "undoped_conductivity_over_relaxation_time_1e18_per_ohm_m_s": {"300 K": null, "600 K": 0.11, "900 K": 0.51}, "undoped_conductivity_over_relaxation_time_by_axis_1e18_per_ohm_m_s": {"a": {"300 K": null, "600 K": 0.12, "900 K": 0.55}, "b": {"300 K": null, "600 K": null, "900 K": 0.51}, "c": {"300 K": null, "600 K": 0.1, "900 K": 0.47}}, "undoped_carriers_of_each_sign_per_cm3": {"300 K": 2800000000000000.0, "600 K": 2.2e+17, "900 K": 1.3e+18}, "fermi_level_below_the_valence_band_top_eV": {"300 K": [-0.04, 0.03, 0.13, 0.44], "600 K": [-0.16, -0.04, 0.11, 0.43], "900 K": [-0.27, -0.13, 0.07, 0.42]}, "conductivity_mass_in_electron_masses": {"300 K": [0.38, 0.42, 0.52, 0.71], "600 K": [0.49, 0.5, 0.54, 0.73], "900 K": [0.54, 0.55, 0.58, 0.75]}, "seebeck_mass_in_electron_masses": {"300 K": [0.45, 0.52, 0.73, 0.73], "600 K": [0.65, 0.67, 0.76, 0.77], "900 K": [0.73, 0.74, 0.78, 0.82]}, "highest_power_factor_over_relaxation_time_1e10_W_per_m_K2_s": {"300 K": 5.0, "600 K": 15, "900 K": 26}, "doping_at_that_power_factor_per_cm3": {"300 K": 1e+20, "600 K": 2e+20, "900 K": 3e+20}, "seebeck_coefficient_at_that_power_factor_microvolt_per_K": {"300 K": 89, "600 K": 126, "900 K": 144}, "with_a_coefficient_of_at_least_100_microvolt_per_K": {"highest_power_factor_over_relaxation_time_1e10_W_per_m_K2_s": {"300 K": 5.0}, "doping_at_that_power_factor_per_cm3": {"300 K": 9e+19}, "seebeck_coefficient_at_that_power_factor_microvolt_per_K": {"300 K": 101}}, "gap_of_these_bands_eV": 0.31}, "ground_state": {"method": "r²SCAN+rVV10", "program": "dft", "energy_above_hull_meV_per_atom": 8, "magnetic_order": "none"}, "notes_on_the_results": {"notes": ["The undoped crystal's own electrons and holes change the coefficient by 10 μV/K or more up to 10¹⁸ per cm³ at 600 K and up to 10¹⁹ at 900 K, and the second set's often at heavier doping and lower temperature too. Those values, of which some even have their sign reversed, hang on the gap, and on giving electrons and holes the same relaxation time. r²SCAN usually makes a gap too narrow. HSE06 gives these bands a gap of 0.69 eV.", "The bands have a gap of 0.31 eV, against a gap of 0.52 eV without spin–orbit coupling.", "Within 0.3 eV of their top, the valence bands have maxima at Γ (one valley) and at Γ (one valley, in one spin–orbit branch, 0.08 eV lower). Where the coupling parts the spins, a valley that is named for a point may lie beside it.", "The sums count the calculated bands' states within 1.2 eV of the band edges, with BoltzTraP2's limit on the Fermi function's argument (fd._FD_XMAX) set to 60. For the second set, our script finds the mean squared velocity at each energy in bins of 0.005 meV, on up to eight randomly shifted k-meshes.", "BoltzTraP2 interpolated the bands from 536 k-points that symmetry leaves distinct, and misses further points near the edges by about 2 meV. The crystal's lattice planes lie up to 8.9 Å apart, so each k-point near a band edge was put on a line of 12 across the zone, at right angles to those planes. As a check, the sums were repeated with lines of half as many, and with a Fourier series that is smoother from one line to the next, each time with other random shifts. That changes the given tables of Seebeck coefficients and conductivities by 5% or less, with a coefficient's size taken as at least 86 μV/K and at most 500. Any that it changes by over 5%, or doesn't give, is null, as is an axis's coefficient wherever its conductivity is. So is any mass or power factor that rests on one, or itself changes by over 10%, or whose best doping isn't settled.", "The highest power factor is sought among the dopings of 10¹⁷ to 10²¹ per cm³ that give the coefficient the carriers' own sign, and leave the Fermi level within 0.5 eV of the gap. At 300 K its coefficient is under 100 μV/K in size, so the carriers' own conduction of heat would leave a poor thermoelectric.", "The remaining notes are on the crystal's structure and ground state.", "Another structure of this formula, one built by analogy in space group I-42d, lies 6 meV per atom below the crystal.", "In r²SCAN+rVV10, a gap as narrow as this crystal's is often half the real one, or less."]}, "run_times": {"this_property": ["r²SCAN single point, 2 runs (8 atoms): 8 s (36 k-points) and 16 s (144 k-points) on 4 vCPUs (AMD EPYC).", "r²SCAN single point with band energies (8 atoms, 96 k-points, bands at 126 k-points): 16 s on 16 vCPUs (AMD EPYC).", "r²SCAN single point with band energies (8 atoms, 96 k-points, bands at 4 k-points): 15 s on 4 vCPUs (AMD EPYC).", "r²SCAN+SOC single point with band energies, 4 runs (8 atoms, 80 k-points): from 12 s (bands at 30 k-points) to 73 s (bands at 118 k-points) on 16 vCPUs, summing to 2.7 min.", "r²SCAN+SOC single point with band energies, 2 runs (8 atoms, 80 k-points): 4.8 min (bands at 152 k-points) and 5.2 min (bands at 153 k-points) on 4 vCPUs (Intel Xeon).", "BoltzTraP2, band interpolation and Boltzmann transport, 3 runs (8 atoms, 12 bands): from 16 s (536 irreducible k-points) to 21 s (447 irreducible k-points) on 4 vCPUs (Intel Xeon), summing to 58 s.", "BoltzTraP2, band interpolation and search for valleys (8 atoms, 12 bands, 237 irreducible k-points): 9 s on 4 vCPUs (AMD EPYC).", "Together these used 95 vCPU-minutes."]}}